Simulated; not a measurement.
{"formula": "Pr2Ru2O7", "space_group": "Fd-3m", "property": "effective masses", "method": {"name": "r²SCAN without spin–orbit coupling or phonons, as the bare bands' conductivity masses, averaged over each edge's carriers at 300 K", "program": "Our DFT code and BoltzTraP2 26.3.1", "known_error": "We have no test on magnets or on bands as narrow as its holes', whose masses depend strongly on the functional, and whose real carriers often hop as small polarons."}, "notes": ["The distance to the next band is the least at one k-point, among the states within 0.1 eV of the edge.", "The masses are averaged over magnetic domains.", "Real 4f levels, which are left out, can lie within the gap, and then take the place of a band edge.", "The moments are held in their order, which a real crystal may have lost at 300 K. Another order, even of nearly the same energy, can halve or double a heavy mass.", "The remaining notes are on the crystal's structure and ground state.", "Pr is calculated as trivalent, with its 4f electrons held in the core, so their moment and levels are left out. Its PAW file is pslibrary's, regenerated with an added f projector that was set by agreement with VASP.", "Pr's filled 4f level can really lie above the anions' bands, and narrow the gap greatly.", "r²SCAN can choose the wrong magnetic order, or give one to a crystal that really has none."], "caution": "Some of these results are doubtful; see the notes after them.", "values": {"electron_mass_mₑ": 1.4, "electron_density_of_states_mass_mₑ": 1.3, "effective_density_of_conduction_states_at_300_K_per_cm3": 3.5e+19, "distance_to_the_next_conduction_band_of_its_spin_eV": 0.2, "hole_mass_mₑ": 7.3, "hole_density_of_states_mass_mₑ": 6.4, "effective_density_of_valence_states_at_300_K_per_cm3": 4e+20, "distance_to_the_next_valence_band_of_its_spin_eV": 0.0}, "structure": {"origin_choice": 2, "cell": {"a": 10.439}, "sites": [["Pr", "16c", 0, 0, 0], ["Ru", "16d", 0.5, 0.5, 0.5], ["O", "8a", 0.125, 0.125, 0.125], ["O", "48f", 0.4207, 0.125, 0.125]], "relaxed_in": "r²SCAN", "starting_structure": "a calculated one from the Materials Project"}, "ground_state": {"method": "r²SCAN", "program": "our DFT code", "energy_above_hull_meV_per_atom": 12, "magnetic_order_without_4f_moments": "antiferromagnetic", "kind_of_order_is_decided_in_this_method": false}, "notes_on_the_results": {"notes": ["The gap of these bands, 0.13 eV, is well under HSE06's, 1.56, but HSE06 can overstate the gaps of such compounds, so either may be the nearer.", "The real crystal may be a metal, without these band edges.", "The magnetic cell is twice as large as the crystal's primitive cell. That folds the bands, so the next band can be the same one, brought from another wavevector.", "The remaining notes are on the crystal's structure and ground state.", "The magnetic order is undecided, since the states that were compared may fill their orbitals differently.", "In its magnetic order, a distortion shifts atoms by up to 0.02 Å, which is averaged out in the structure that is given.", "Without a U, the gap in r²SCAN of a compound with moments on an open d shell can be several times too narrow.", "The ground state leaves out spin–orbit coupling, which is strong on Ru, and can change or remove the moments, and with them the order and any gap."]}, "run_times": {"this_property": ["Our DFT code, r²SCAN single point with band energies, 5 runs (44 atoms, 64 k-points, spin-polarised): from 60 s (bands at 18 k-points) to 8.2 min (bands at 320 k-points) on 16 vCPUs (AMD EPYC), summing to 21 min.", "BoltzTraP2, band interpolation and Boltzmann transport (44 atoms, 14 bands, 179 irreducible k-points): 4 s on 4 vCPUs (Intel Xeon).", "Together these used 5.5 vCPU-hours."]}}